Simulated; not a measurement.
{"formula": "Ca2MgRhO6", "space_group": "P2_1/c", "property": "electric field gradients and quadrupole couplings", "method": {"name": "r²SCAN", "program": "dft", "known_error": "In our tests on 74 crystals, none a known magnet or with a U, 83 quadrupole couplings lay typically 10% from the measured ones, but small ones can be far off, and in four salts with nearly degenerate d orbitals Fe's Mössbauer splittings were mostly 1.6 to 3 times too large."}, "notes": ["The gradients are for atoms at rest. Vzz is the tensor's principal value of largest size. A coupling is the size of eQVzz/h, for the isotope's tabulated quadrupole moment Q (Stone, IAEA, INDC(NDS)-0833, 2021). A site's number counts its element's sites in the structure's order.", "The remaining notes are on the crystal's structure and ground state.", "r²SCAN can choose the wrong magnetic order, or give one to a crystal that really has none."], "caution": "The crystal's structure or ground state is in some doubt; see the notes after the results.", "values": {"sites": {"Ca": {"Vzz_1e21_V_per_m2": -2.04, "asymmetry": 0.23, "isotope": "43Ca", "quadrupole_coupling_size_MHz": 2.01, "highest_NQR_line_MHz": 0.428}, "Mg": {"Vzz_1e21_V_per_m2": -0.33, "asymmetry": 0.46, "Vzz_axis": "towards a neighbouring O", "isotope": "25Mg", "quadrupole_coupling_size_MHz": 1.6, "highest_NQR_line_MHz": 0.461}, "Rh": {"Vzz_1e21_V_per_m2": -0.9, "asymmetry": 0.24}, "O1": {"Vzz_1e21_V_per_m2": 7.91, "asymmetry": 0.12, "isotope": "17O", "quadrupole_coupling_size_MHz": 4.9, "highest_NQR_line_MHz": 1.47}, "O2": {"Vzz_1e21_V_per_m2": 7.77, "asymmetry": 0.25, "isotope": "17O", "quadrupole_coupling_size_MHz": 4.81, "highest_NQR_line_MHz": 1.43}, "O3": {"Vzz_1e21_V_per_m2": 8.03, "asymmetry": 0.29, "isotope": "17O", "quadrupole_coupling_size_MHz": 4.97, "highest_NQR_line_MHz": 1.47}}}, "structure": {"cell": {"a": 5.367, "b": 5.535, "c": 9.337, "beta": 124.97}, "sites": [["Ca", "4e", 0.2618, 0.0562, 0.7487], ["Mg", "2a", 0, 0, 0], ["Rh", "2d", 0.5, 0, 0.5], ["O", "4e", 0.1692, 0.0252, 0.258], ["O", "4e", 0.2551, 0.6958, 0.0445], ["O", "4e", 0.3562, 0.2135, 0.0484]], "relaxed_in": "r²SCAN", "starting_structure": "a calculated one from the Alexandria database"}, "ground_state": {"method": "r²SCAN", "program": "dft", "energy_above_hull_meV_per_atom": 23, "magnetic_order": "antiferromagnetic"}, "notes_on_the_results": {"notes": ["The gradients are those of the magnetic state, whose order, uneven filling of the orbitals or slight distortion can give a site a gradient or an asymmetry that the structure's symmetry forbids. Where it makes a site's atoms differ, the largest is given. Vzz runs from −0.90 to −0.84 at Rh. An NQR line leaves out the hyperfine field of that order, which would split it.", "The remaining notes are on the crystal's structure and ground state.", "Without a U, the gap in r²SCAN of a compound with moments on an open d shell can be several times too narrow.", "The ground state leaves out spin–orbit coupling, which is strong on Rh, and can change or remove the moments, and with them the order and any gap."]}, "run_times": {"this_property": ["r²SCAN single point with electric field gradients (40 atoms, 96 k-points, spin-polarised): 2.1 min on 16 vCPUs (AMD EPYC)."]}}